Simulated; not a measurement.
{"fragment": "Cl", "formula": "Cl", "covered_by": "Si*, 16 in the cell, or 15.3 a nm²", "face": "δ-Ni₂Si(100)", "about": "Part of a network of reactions for the thermal atomic layer deposition of Ni2Si on itself. The slab was cut from the crystal at rev-vdW-DF2's lattice (a = 5.016, b = 3.715, c = 7.040 Å), and is 6.9 Å thick, with its lowest 44% of atoms held and Ni outermost. In rev-vdW-DF2 it had the lowest surface energy, by only 1 to 3%, of 57 endings of 9 low-index faces that aren't polar, each in its smallest cell, at chemical potentials midway between those of the film's equilibria with its two neighbouring solids. In rev-vdW-DF2's tests of this slab with Cl, CO and an adatom, a finer k-mesh than the energies' moved an energy of adsorption by up to 0.007 eV (0.5%), a wider cell (where the site was the same) by 0.009 eV (0.7%), and more held layers by 0.07 eV (5.0%), where the percentages are of those energies' mean size. The film is taken to be this form of the crystal, though it may grow in another, or be amorphous.", "method": "Plane-wave PAW DFT in our DFT code. rev-vdW-DF2 made the structures and vibrations, from starts that learned potentials proposed, and r²SCAN+rVV10, optB88-vdW and RPBE are single points on those structures. optB88-vdW is close kin to rev-vdW-DF2, so their agreement shows little. RPBE has no dispersion, so it binds large fragments too weakly, to the slab and to each other. A star marks what is adsorbed. Energies are electronic, with no zero-point energy unless they say so. PET-MAD ran with D3 dispersion. The slab is Ni48Si24, with its lowest 32 atoms held, in a cell of 1.05 nm² by 25 Å, with a dipole correction. Its k-mesh is 2×2 shifted for structures and 3×3 for energies, which are extrapolated from a Gaussian smearing of 0.2 eV. Each energy had a search for lower electronic states. rev-vdW-DF2's also tested for a magnet, and the other methods have spin only where it found one. In a bond or a structure the slab's atoms are marked (s) and the layer's (l), and z is from the slab's highest atom under the layer alone. Atoms count as bonded within 1.22 times the sum of their covalent radii plus 0.1 Å, and hollows of different stacking aren't told apart. Wavenumbers are with the slab held still, so by the reduced mass the stretch of a bond to one of its atoms is too low, by up to about half where that atom is much the lighter. The layer is held still too, so the stretch of a heavy atom's bond to one of its light atoms can be several times too low. The layer serves as the surface. Its atoms stay near their places in the lowest arrangement found in which all touch the slab, and none of the slab's moves by over about 1.8 Å. Each energy is taken against that layer alone. Whatever the equation names is added to the whole layer. Whether such a layer would form, or last at a process's temperature, isn't tested here.", "the_layer_alone_in_rev-vdW-DF2": {"copies_by_their_bonds": {"Si to 3 Ni and 2 Si": 5, "Si to 1 Ni": 4, "Si to 2 Ni": 3, "Si to 2 Ni and 1 Si": 2, "Si to 3 Ni and 3 Si": 1, "Si to 3 Ni": 1}, "contacts_of_bonding_length_between_copies": {"Si–Si": 23}}, "known_errors": ["Against 9 binding energies of H, O and small molecules on Ru, Rh and Ir, derived from measurements, the mean absolute error was 0.33 eV (29% of the mean size) in rev-vdW-DF2, 0.49 (43%) in r²SCAN+rVV10, 0.33 (29%) in optB88-vdW and 0.29 (25%) in RPBE. In rev-vdW-DF2, all of them were too strong. RPBE's error is mostly that of NH₃ and two alkanes, which it binds too weakly or not at all. In rev-vdW-DF2, 7 differences between them of over 0.2 eV (0.61 on average) were 25% off, and 100% had the right sign. So rev-vdW-DF2 missed our pass mark (0.2 eV and 25%, with differences under 50% off and 85% right in sign). Trends between faces are barely tested. No measured case had a halogen, a precursor or a large ligand, or was on Mo or a compound.", "That check is of clean faces. Among spectators only two values were checked, water's binding among O on Ru and CO's barrier to burning among O on Rh (with 0.44 of a layer, against the measured 0.5), and the mean absolute error was 0.18 eV (20% of the mean size) in rev-vdW-DF2, 0.33 (37%) in r²SCAN+rVV10, 0.18 (21%) in optB88-vdW and 0.27 (30%) in RPBE. These are too few for a pass.", "A lower arrangement may exist. A fragment that is no step's reactant has seldom had such a start.", "Of 161 random states and tops on covered faces, a search twice as long from another seed found one lower by over 0.1 eV for 29 (18%), by 1.12 eV at most, and only a higher one for 25. It found one for 1 of the 2 that had none.", "In 14 random cases with no spin in the narrower cells, VASP's r²SCAN+rVV10 gave the saddles' heights over their two ends within 0.008 eV of this program's on average (1.0% of their mean size), and 0.04 eV at worst."], "search": "The learned potential PET-MAD relaxed 32 starts. Another learned potential relaxed the lowest again, with more starts. DFT relaxed 2 of the proposed structures.", "reaction": "Cl(g) → Cl*", "its_energy_eV": {"covered": {"rev-vdW-DF2": -3.57, "r²SCAN+rVV10": -3.55, "optB88-vdW": -3.58, "RPBE": -3.13, "range": "0.45 eV, 13% of their mean size (0.03 eV without RPBE)", "signs": "agree"}, "clean": {"rev-vdW-DF2": -3.56, "r²SCAN+rVV10": -3.69, "optB88-vdW": -3.51, "RPBE": -3.08}}, "rise_from_the_clean_face_eV": {"rev-vdW-DF2": 0.0, "r²SCAN+rVV10": 0.14, "optB88-vdW": -0.07, "RPBE": -0.05, "range": "0.21 eV, of values near zero (0.21 eV without RPBE)", "signs": "differ"}, "in_rev-vdW-DF2": {"bonded": "Cl to 1 Si", "bonded_on_the_clean_face": "Cl to 2 Ni", "bonds_to_the_slab_Å": {"Cl1–Si(l)": [2.14]}, "bader_charge_e": -0.74, "work_function_eV": {"the_layer_alone": 4.84, "with_it": 5.08}, "structure_Å": "Cl1 0.00 0.00 3.45; Si(l) -1.28 -0.61 1.85"}, "run_times": ["a search for a fragment's layers with the learned potential PET-MAD (97 atoms): 3,870 s on 16 vCPUs (AMD EPYC).", "anneals by molecular dynamics, and relaxations with a learned potential, and not DFT (88 atoms): 92 s on one shared H100.", "relaxations with a learned potential, and not DFT, 2 runs (88 to 89 atoms): 1 to 2 s each on one shared H100.", "rev-vdW-DF2 relaxation of a slab in our DFT code, 7 runs (88 to 89 atoms): 44 to 125 s each on 16 vCPUs (AMD EPYC).", "rev-vdW-DF2 single point on a slab in our DFT code, with a search for lower electronic states, 4 runs (88 to 89 atoms): 24 to 1,283 s each on 16 vCPUs (AMD EPYC, Intel Xeon).", "a search for a fragment's poses with the learned potential PET-MAD (89 atoms): 90 s on 16 vCPUs (AMD EPYC).", "r²SCAN+rVV10 single point on a slab in our DFT code, with a search for lower electronic states, 2 runs (88 to 89 atoms): 180 to 528 s each on 16 vCPUs (AMD EPYC, Intel Xeon).", "optB88-vdW single point on a slab in our DFT code, with a search for lower electronic states, 2 runs (88 to 89 atoms): 46 to 141 s each on 16 vCPUs (AMD EPYC, Intel Xeon).", "RPBE single point on a slab in our DFT code, with a search for lower electronic states, 2 runs (88 to 89 atoms): 42 to 79 s each on 16 vCPUs (AMD EPYC, Intel Xeon).", "rev-vdW-DF2 force constants of an adsorbate by finite differences in our DFT code (89 atoms): 302 s on 16 vCPUs (Intel Xeon)."]}